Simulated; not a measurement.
{"formula": "Sr2Mg3Si4", "space_group": "C2/m", "property": "band gap", "method": {"name": "HSE06, without phonons or spin–orbit coupling", "program": "dft", "known_error": "In our tests HSE06 closed several narrow gaps, of up to 0.3 eV, and an optical one of 0.75 eV. A zero can also be false where the real crystal has a lower symmetry."}, "values": {"band_gap_eV": 0.0}, "structure": {"cell": {"a": 12.032, "b": 4.494, "c": 15.184, "beta": 94.77}, "sites": [["Sr", "4i", 0.0548, 0, 0.3651], ["Sr", "4i", 0.1509, 0, 0.0907], ["Mg", "4i", 0.1135, 0, 0.8475], ["Mg", "4i", 0.2219, 0, 0.569], ["Mg", "4i", 0.3318, 0, 0.2953], ["Si", "4i", 0.289, 0, 0.7481], ["Si", "4i", 0.4016, 0, 0.4714], ["Si", "4i", 0.4331, 0, 0.0543], ["Si", "4i", 0.4845, 0, 0.7943]], "relaxed_in": "r²SCAN", "starting_structure": "a guess, made by putting other elements into another crystal's structure, and relaxing or resizing it with learned potentials"}, "ground_state": {"method": "r²SCAN", "program": "dft", "energy_above_hull_meV_per_atom": 2, "band_gap_eV": 0.0, "magnetic_order": "none"}, "notes_on_the_results": {"notes": ["The valence and conduction bands overlap, by at least 0.50 eV."]}, "run_times": {"this_property": ["HSE06 single point with band energies (18 atoms, 54 k-points, bands at 9 k-points): 29 s on 32 vCPUs (AMD EPYC)."]}}